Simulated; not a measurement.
{"formula": "YZr2In", "space_group": "P4/mmm", "property": "Bader charges", "method": {"name": "r²SCAN, with Bader's analysis of the density", "program": "our DFT code", "known_error": "In our tests on over 100 crystals, our DFT code's and VASP's mean charges of an element differed by 0.01 e in the median, and by about 0.3 e at most, in perchlorates, where our DFT code's match a calculation with all the electrons."}, "notes": ["A Bader charge is not an oxidation state: in a salt it's usually smaller, and in an alloy it also counts how the atoms share the space.", "Our own script averages the atoms' charges, and gives any maximum of the density on a bond between two like atoms of a non-metal or metalloid to those atoms.", "Electrons between the atoms, as in an electride, count as an atom's unless the density has a maximum there."], "caution": "The crystal's structure or ground state is in some doubt; see the notes after the results.", "values": {"mean_charges_e": {"Y": 1.16, "Zr": 0.25, "In": -1.66}, "mean_basin_volumes_Å3": {"Y": 17.7, "Zr": 23.4, "In": 32.3}}, "structure": {"cell": {"a": 4.571, "c": 4.634}, "sites": [["Y", "1a", 0, 0, 0], ["Zr", "2e", 0, 0.5, 0.5], ["In", "1c", 0.5, 0.5, 0]], "relaxed_in": "r²SCAN", "starting_structure": "a calculated one from the Open Quantum Materials Database"}, "ground_state": {"method": "r²SCAN", "program": "our DFT code", "energy_above_hull_meV_per_atom": 127, "magnetic_order": "antiferromagnetic"}, "notes_on_the_results": {"notes": ["The remaining notes are on the crystal's structure and ground state.", "DFT often gives a metal weak moments that the real one lacks, so this one's may not be real."]}, "run_times": {"this_property": ["Our DFT code, r²SCAN single point with Bader charges (8 atoms, 1,152 k-points, spin-polarised): 39 s on 16 vCPUs (Intel Xeon)."]}}